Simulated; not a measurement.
{"step": "Si2H6* → 2 SiH3*", "face": "NiSi₂(111)", "about": "Part of a network of reactions for the thermal atomic layer deposition of NiSi2 on itself. The slab was cut from the crystal at rev-vdW-DF2's lattice (a = 5.437 Å), and is 10.9 Å thick, with its lowest 50% of atoms held and Si outermost. In rev-vdW-DF2 it had the lowest surface energy of 18 endings of 9 low-index faces that aren't polar, each in its smallest cell, at chemical potentials midway between those of the film's equilibria with its two neighbouring solids. In rev-vdW-DF2's tests of this slab with Cl, CO and an adatom, a finer k-mesh than the energies' moved an energy of adsorption by up to 0.02 eV (2.5%), a wider cell (where the site was the same) by 0.009 eV (1.1%), and more held layers by 0.01 eV (1.2%), where the percentages are of those energies' mean size.", "method": "Plane-wave PAW DFT in our DFT code. rev-vdW-DF2 made the structures and vibrations, from starts that learned potentials proposed, and r²SCAN+rVV10, optB88-vdW and RPBE are single points on those structures. optB88-vdW is close kin to rev-vdW-DF2, so their agreement shows little, and RPBE has no dispersion, so it binds large fragments too weakly. A star marks what is adsorbed. Each fragment is alone in its cell on a clean face, where a film that grows is crowded and rough. Energies are electronic, with no zero-point energy unless they say so. The slab is Ni36Si72, with its lowest 54 atoms held, in a cell of 1.15 nm² by 27.5 Å, with a dipole correction. Its k-mesh is 2×2 shifted for structures and 3×3 shifted for energies, which are extrapolated from a Gaussian smearing of 0.2 eV. Each energy had a search for lower electronic states. rev-vdW-DF2's also tested for a magnet, and the other methods have spin only where it found one. Wavenumbers are with the slab held still, so by the reduced mass the stretch of a bond to one of its atoms is too low, by up to about half where that atom is much the lighter. Reactants and products are each at their lowest found, and apart, from runs that aren't among those timed here. For a metal complex that any cycle doses, a whole silane, H2, O2, O3 and N2O, that is only among the forms in which it lands from the gas. Free molecules and solids were relaxed in rev-vdW-DF2 too, in cells and meshes of their own, and each method has one cutoff for them and the slab. Atoms count as bonded within 1.22 times the sum of their covalent radii plus 0.1 Å, and hollows of different stacking aren't told apart.", "search": "The learned potential PET-MAD began 18 scans and 40 guesses with the bonds half made, and refined the lowest, which it also tried at 24 other places. Another learned potential climbed from 32 copies of the lowest tops. DFT tried 3 of the lowest paths, and a lower one may exist. Moves between sites and conformers are taken to be faster than the step. One calculator jumped between all these structures, which is the likely cause of any warning on its trajectory's energy.", "known_errors": ["Against 15 barriers of small molecules on Ru, Rh, Ir and NiAl, derived from measurements (three are those of functionals that match molecular beams, one of them RPBE), the mean absolute error was 0.41 eV (46% of the mean size) in rev-vdW-DF2, 0.50 (55%) in r²SCAN+rVV10, 0.35 (39%) in optB88-vdW and 0.16 (18%) in RPBE. On average rev-vdW-DF2 put the 7 from the gas 0.56 eV (77%) too low, the 5 splittings on the surface 0.29 eV (31%) too low and the 3 recombinations 0.28 eV (22%) too high. In rev-vdW-DF2, 29 differences between them of over 0.2 eV (0.87 on average) were 58% off, and 86% had the right sign. So rev-vdW-DF2 missed our pass mark (0.2 eV and 25%, with differences under 50% off and 85% right in sign). RPBE met it. Trends between faces are barely tested. No measured case had a halogen, a precursor or a large ligand, or was on Mo or a silicide.", "A random 162 steps were searched again on PET-MAD alone, about three times as hard and from another seed. In rev-vdW-DF2 its top was over 0.1 eV lower (about 14% of a typical barrier) in 24, and that much higher in 11. Only 10 of the lower ones were converged saddles that lead to the products, and those were at most 0.5 eV lower.", "As a test of the program alone, VASP made r²SCAN+rVV10 single points on the same structures for 1099 steps of smaller fragments without spin. Its barriers differed from our DFT code's by a mean 0.004 eV (0.6% of their mean size), and by at most 0.03."], "outcome": "The top is a saddle that was converged on DFT's forces, with a negative curvature along its mode. DFT relaxations from its two sides gave the structures before and after it. Those could stop at 0.05 eV/Å, so either may be a shelf and no true minimum.", "top_above_the_reactants_eV": {"rev-vdW-DF2": 0.83, "r²SCAN+rVV10": 0.86, "optB88-vdW": 0.92, "RPBE": 1.07, "range": "0.24 eV, 26% of their mean size (0.09 eV without RPBE)"}, "top_above_the_free_molecule_eV": {"rev-vdW-DF2": 0.47, "r²SCAN+rVV10": 0.51, "optB88-vdW": 0.49, "RPBE": 1.27, "range": "0.80 eV, 117% of their mean size (0.04 eV without RPBE)", "signs": "agree"}, "reaction_energy_eV": {"rev-vdW-DF2": -1.05, "r²SCAN+rVV10": -1.28, "optB88-vdW": -1.03, "RPBE": -0.9, "range": "0.38 eV, 36% of their mean size (0.25 eV without RPBE)", "signs": "agree"}, "rates": {"about": "By transition-state theory, at kT/h over the highest in free energy of the top and the two sides, with no tunnelling, diffusion or count of equivalent paths. Where two fragments meet, a constant is per site, and is to be multiplied by both coverages. The adsorbate's atoms vibrate harmonically on a rigid slab, with imaginary modes and those under 50 cm⁻¹ raised to that, which understates the entropy of what is loosely bound.", "°C": [200, 300, 400], "forward": {"rev-vdW-DF2_zero_point_change_to_the_top_eV": -0.05, "rev-vdW-DF2_prefactor_over_the_top_at_300_°C_per_s": "5.3e+11", "log10_rate_constant_per_s": {"rev-vdW-DF2": [3.4, 4.8, 5.9], "r²SCAN+rVV10": [3.0, 4.6, 5.6], "optB88-vdW": [2.3, 4.0, 5.1], "RPBE": [0.8, 2.7, 4.1], "range": [2.6, 2.1, 1.8], "range_without_RPBE": [1.1, 0.8, 0.8]}}, "backward": {"rev-vdW-DF2_zero_point_change_to_the_top_eV": -0.04, "rev-vdW-DF2_prefactor_over_the_top_at_300_°C_per_s": "1.1e+12", "log10_rate_constant_per_s": {"rev-vdW-DF2": [-7.5, -4.1, -1.7], "r²SCAN+rVV10": [-10.3, -6.4, -3.7], "optB88-vdW": [-8.3, -4.8, -2.3], "RPBE": [-8.5, -4.9, -2.4], "range": [2.8, 2.3, 2.0], "range_without_RPBE": [2.8, 2.3, 2.0]}}, "from_the_gas": {"about": "Of an ideal gas that is trapped at every collision, and then either leaves or takes this step, on 15 sites a nm².", "collisions_per_site_and_s_at_10_Pa": [10000.0, 9300.0, 8600.0], "log10_chance_per_collision": {"rev-vdW-DF2": [-8.4, -7.5, -6.7], "r²SCAN+rVV10": [-8.9, -7.8, -7.0], "optB88-vdW": [-8.6, -7.6, -6.9], "RPBE": [-17.0, -14.5, -12.7], "range": [8.6, 7.0, 6.0], "range_without_RPBE": [0.5, 0.3, 0.3]}}}, "in_rev-vdW-DF2": {"apart": {"Si2H6*": "no bond to the slab", "SiH3*": "Si to 1 Si"}, "along_the_path": {"before": {"eV_against_the_top_on_the_structures_mesh": -0.82, "parting_Si1–Si5_Å": 2.35, "bonded": "no bond to the slab"}, "top": {"eV_against_the_top_on_the_structures_mesh": 0.0, "parting_Si1–Si5_Å": 2.61, "bonded": "Si to 1 Si (×2)"}, "after": {"eV_against_the_top_on_the_structures_mesh": -1.29, "parting_Si1–Si5_Å": 3.53, "bonded": "Si to 1 Si; Si to 1 Ni and 2 Si"}}, "at_the_top": {"bonds_to_the_slab_Å": {"Si1–Si(s)": [2.49], "Si5–Si(s)": [2.81]}, "own_bonds_Å": {"Si1–H2": 1.5, "Si1–H3": 1.5, "Si1–H4": 1.52, "Si1–Si5": 2.61, "Si5–H6": 1.49, "Si5–H7": 1.5, "Si5–H8": 1.5}, "bader_charge_e": 0.04, "bader_charges_e": {"Si1": 1.9, "H2": -0.64, "H3": -0.64, "H4": -0.62, "Si5": 1.94, "H6": -0.64, "H7": -0.63, "H8": -0.64}, "work_function_eV": {"clean": 4.74, "with_it": 4.58}, "largest_move_of_a_slab_atom_Å": 0.11, "wavenumbers_cm-1": "171i 34 65 75 126 201 246 350 396 414 481 483 755 817 842 860 864 904 1908 2071 2092 2109 2119 2139", "structure_Å": "Si1 0.00 0.00 2.26; H2 -0.60 -1.10 3.08; H3 0.53 1.11 3.11; H4 1.20 -0.60 1.55; Si5 -2.33 1.13 2.60; H6 -2.51 2.60 2.41; H7 -1.98 0.88 4.04; H8 -3.56 0.34 2.28; Si(s) -1.11 0.62 0.11"}}, "notes": ["Si2H6* is taken as it lands from the gas, with no full bond from its Si to the slab. A form with one may be much lower, and may be the one in which it lands on another face.", "In RPBE the reactant lies above the free molecule at this structure, so that method's rates here mean little."], "run_times": ["a search for a fragment's poses with the learned potential PET-MAD (116 atoms): 408 s on 16 vCPUs (AMD EPYC).", "a search for a step's saddles with the learned potential PET-MAD (116 atoms): 2,350 s on 16 vCPUs (AMD EPYC).", "rev-vdW-DF2 search for a saddle and its ends in our DFT code, with the learned potential PET-MAD choosing the steps (116 atoms): 1,668 s on 16 vCPUs (AMD EPYC).", "rev-vdW-DF2 relaxation of a slab in our DFT code (108 atoms): 33 s on 16 vCPUs (AMD EPYC).", "rev-vdW-DF2 single point on a slab in our DFT code, with a search for lower electronic states, 3 runs (108 to 116 atoms): 26 to 324 s each on 16 vCPUs (AMD EPYC).", "r²SCAN+rVV10 single point on a slab in our DFT code, with a search for lower electronic states, 2 runs (108 to 116 atoms): 128 to 146 s each on 16 vCPUs (AMD EPYC).", "optB88-vdW single point on a slab in our DFT code, with a search for lower electronic states, 2 runs (108 to 116 atoms): 47 to 73 s each on 16 vCPUs (AMD EPYC).", "RPBE single point on a slab in our DFT code, with a search for lower electronic states, 2 runs (108 to 116 atoms): 38 to 45 s each on 16 vCPUs (AMD EPYC).", "searches for saddles and their ends with a learned potential, and not DFT (116 atoms): 25 s on one shared H100.", "rev-vdW-DF2 force constants of an adsorbate by finite differences in our DFT code, 2 runs (116 atoms): 532 to 561 s each on 16 vCPUs (AMD EPYC)."]}